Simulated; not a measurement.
{"formula": "Ac2NpN2Te2", "space_group": "C2/m", "property": "magnetic ground state among collinear orders", "method": {"name": "r²SCAN+rVV10", "program": "dft", "known_error": "On compounds of Ce, Yb and the actinides in our tests, it told rightly whether a magnet has a net moment or is an antiferromagnet in 29 of 41, and gave moments to 30 of 43 that have no magnetic order."}, "notes": ["The moments are spins alone, and a site's is that within a sphere whose radius is about 0.4 of its atom's shortest bond.", "The values with spin–orbit coupling rest on a further run, with no atom moved and the spins started along c. All the others leave it out. A small change in an actinide's spin doesn't show that the coupling matters little.", "A partly filled 5f shell has several states in r²SCAN, and a calculation can end in one that is up to 0.1 eV per atom above the lowest, with another gap and another ranking of the magnetic orders.", "The moments on neptunium are the spins alone, without the orbital moment, which opposes the spin and is usually as large or larger. The real moments on neptunium, and their order, may be quite different, or they may vanish.", "r²SCAN puts the filled 5f levels of neptunium too high and the empty ones too low, so the real gap may be much wider than r²SCAN's.", "The ground state's two gaps alone don't show whether spin–orbit coupling has inverted the bands.", "With spin–orbit coupling a gap in r²SCAN+rVV10 is usually too narrow, unless the bands are inverted, so it needn't be nearer the real one than the gap without."], "caution": "Some of these results are doubtful; see the notes after them.", "values": {"magnetic_order": "antiferromagnetic", "kind_of_order_is_decided_in_this_method": true, "net_moment_μB_per_formula_unit": 0.0, "site_moments_μB": {"Np": [2.45, -2.45], "N": [0.11, -0.11]}, "with_spin_orbit": {"sizes_of_spin_moments_μB": {"Np": 2.3}}, "without_it_on_the_same_k_points": {"sizes_of_spin_moments_μB": {"Np": 2.45}}, "list_of_orders": [{"order": "the ground state's order (spins opposed in none of the Np–Np pairs at 4.27 Å, none at 6.69 Å and all at 7.44 Å)", "energy_meV_per_magnetic_atom": -1.2}, {"order": "parallel spins", "energy_meV_per_magnetic_atom": 0}, {"order": "spins opposed in none of the Np–Np pairs at 4.27 Å, all at 6.69 Å and all at 7.44 Å", "energy_meV_per_magnetic_atom": 0.6}, {"order": "spins opposed in none of the Np–Np pairs at 4.27 Å, all at 6.69 Å and none at 7.44 Å", "energy_meV_per_magnetic_atom": 0.8}, {"order": "spins opposed in all of the Np–Np pairs at 4.27 Å, half at 6.69 Å and half at 7.44 Å", "energy_meV_per_magnetic_atom": 12.1}]}, "structure": {"cell": {"a": 12.685, "b": 4.269, "c": 8.024, "beta": 121.89}, "sites": [["Ac", "4i", 0.1949, 0, 0.759], ["Np", "2a", 0, 0, 0], ["N", "4i", 0.1819, 0, 0.0692], ["Te", "4i", 0.4347, 0, 0.667]], "relaxed_in": "r²SCAN+rVV10", "starting_structure": "a calculated one from the Alexandria database"}, "ground_state": {"method": "r²SCAN+rVV10", "program": "dft", "energy_above_hull_meV_per_atom": 0}, "notes_on_the_results": {"notes": ["By their coarse meshes of k-points, the list's energies can be several meV off.", "Spins are parallel out to 6.69 Å, and opposed in all of the Np–Np pairs at 7.44 Å and in all at 8.02 Å. The spins form alternating (001) layers, 6.8 Å apart.", "This is the lowest state found from six collinear starts. The list's distances and energies, per Np, are from rougher runs with fewer k-points, on the structure relaxed from parallel spins. With the full k-points, and relaxed only where that promised a gain, this state lies 1.2 meV per Np below parallel spins. Relaxing this order promised next to no gain, so its structure is the one to which the parallel start relaxed. The list leaves out the state without moments, which lies at +1598."]}}